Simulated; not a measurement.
{"series": "Pt on Pb's site in different crystals", "what_changes": "the host, in order of its band gap", "about": "These values are gathered from the members' own records, and the series may have further members that aren't given here. A pair of members is compared in the methods that have both. The methods disagree on it if two put it in opposite orders, each by more than any stated margin, and it's otherwise too close to tell if one is within that margin. Signs are counted likewise. A percentage is null where the mean size is within the margin. Agreement between methods doesn't show that they're right.", "quantities": [{"quantity": "the donor level, at which it stops being positive, in eV below the conduction-band bottom", "methods_and_checks": ["Each member is one guest atom in a supercell at one k-point, corrected for the cell's size, and usually by a larger cell in r²SCAN, which in narrow gaps has four. With VASP its structures were searched for in PBEsol and relaxed in r²SCAN, with rVV10 where that is named. The hybrids HSE06 and DD-RSH-CAM, in our DFT code, start mainly from those and from each other's, and r²SCAN's levels are set against HSE06's band edges, so the three aren't independent. Spin–orbit coupling is left out. Where an element has several sites, members may be on different ones. A value that isn't settled is left out, and the members' own records have further doubts. On 104 measured levels r²SCAN was 14% of the gap off on average, which passed our mark. It missed on 3d metals on a site and in Ge. On 105 measured levels HSE06 was 13% of the gap off on average, which passed our mark. It missed on 3d metals on a site, on interstitials and in Ge. On 98 measured levels DD-RSH-CAM was 16% of the gap off on average, which passed our mark. It missed on 3d metals on a site, on interstitials, in Ge, on single acceptors, on interstitial hydrogen and on 3d metals. The tests of the method as it's run here weren't blind: the calculation, and our rules for which values count, were refined after results on those cases had been seen, though nothing was fitted to them. In earlier blind tests against measurement, all three passed our mark on hydrogen and missed it on single donors, and r²SCAN passed it on 3d metals and missed it on single acceptors. A level in the gap is never negative, so the tally of signs says nothing here."], "members": [{"member": "PbSe (Fm-3m)", "note": "It is (+2/0) in r²SCAN+rVV10 and HSE06. None is counted, though there may be one, in DD-RSH-CAM.", "r²SCAN+rVV10": 0.52, "HSE06": 0.58}, {"member": "PbS (Fm-3m)", "note": "It is (+2/0) in r²SCAN+rVV10 and HSE06. None was found in DD-RSH-CAM.", "r²SCAN+rVV10": 0.67, "HSE06": 0.75}, {"member": "PbTiO3 (P4mm)", "r²SCAN": 2.79, "HSE06": 2.89, "DD-RSH-CAM": 3.44}, {"member": "Pb2ZrTiO6 (R3m)", "note": "It is (+2/0) in each method.", "r²SCAN": 3.08, "HSE06": 3.09, "DD-RSH-CAM": 3.29}, {"member": "PbZrO3 (Pbam)", "note": "It is (+2/0) in r²SCAN. It isn't settled in HSE06 and DD-RSH-CAM. The host is probably unstable at 0 K.", "r²SCAN": 3.01}], "agreement": {"margin": 0.05, "all methods": {"on_each_member's_sign": {"agree": 4, "disagree": 0}, "on_each_pair's_order": {"agree": 1, "disagree": 1}}, "r²SCAN against HSE06": {"on_each_member's_sign": {"agree": 2, "disagree": 0}, "on_each_pair's_order": {"agree": 1, "disagree": 0}, "mean_difference": -0.055, "mean_absolute_difference_as_percent_of_the_mean_size": 1.8, "mean_absolute_difference_in_changes_between_members_as_percent_of_their_mean_size": 45.0}, "r²SCAN+rVV10 against HSE06": {"on_each_member's_sign": {"agree": 2, "disagree": 0}, "on_each_pair's_order": {"agree": 1, "disagree": 0}, "mean_difference": -0.07, "mean_absolute_difference_as_percent_of_the_mean_size": 10.5, "mean_absolute_difference_in_changes_between_members_as_percent_of_their_mean_size": 11.8}, "DD-RSH-CAM against HSE06": {"on_each_member's_sign": {"agree": 2, "disagree": 0}, "on_each_pair's_order": {"agree": 0, "disagree": 1}, "mean_difference": 0.375, "mean_absolute_difference_as_percent_of_the_mean_size": 12.5, "mean_absolute_difference_in_changes_between_members_as_percent_of_their_mean_size": 175.0}}}, {"quantity": "the acceptor level, at which it turns negative, in eV above the valence-band top", "methods_and_checks": ["Each member is one guest atom in a supercell at one k-point, corrected for the cell's size, and usually by a larger cell in r²SCAN, which in narrow gaps has four. With VASP its structures were searched for in PBEsol and relaxed in r²SCAN, with rVV10 where that is named. The hybrids HSE06 and DD-RSH-CAM, in our DFT code, start mainly from those and from each other's, and r²SCAN's levels are set against HSE06's band edges, so the three aren't independent. Spin–orbit coupling is left out. Where an element has several sites, members may be on different ones. A value that isn't settled is left out, and the members' own records have further doubts. On 104 measured levels r²SCAN was 14% of the gap off on average, which passed our mark. It missed on 3d metals on a site and in Ge. On 105 measured levels HSE06 was 13% of the gap off on average, which passed our mark. It missed on 3d metals on a site, on interstitials and in Ge. On 98 measured levels DD-RSH-CAM was 16% of the gap off on average, which passed our mark. It missed on 3d metals on a site, on interstitials, in Ge, on single acceptors, on interstitial hydrogen and on 3d metals. The tests of the method as it's run here weren't blind: the calculation, and our rules for which values count, were refined after results on those cases had been seen, though nothing was fitted to them. In earlier blind tests against measurement, all three passed our mark on hydrogen and missed it on single donors, and r²SCAN passed it on 3d metals and missed it on single acceptors. A level in the gap is never negative, so the tally of signs says nothing here."], "members": [{"member": "PbSe (Fm-3m)", "note": "None is counted, though there may be one, in each method."}, {"member": "PbS (Fm-3m)", "note": "It is (0/−2) in each method.", "r²SCAN+rVV10": 0.35, "HSE06": 0.39, "DD-RSH-CAM": 0.26}, {"member": "PbTiO3 (P4mm)", "note": "None is counted, though there may be one, in each method."}, {"member": "Pb2ZrTiO6 (R3m)", "note": "None is counted, though there may be one, in each method."}, {"member": "PbZrO3 (Pbam)", "note": "It is (0/−2) in r²SCAN. It isn't settled in HSE06 and DD-RSH-CAM. The host is probably unstable at 0 K.", "r²SCAN": 2.19}]}, {"quantity": "formation energy from the elements at 0 K, with the Fermi level in mid-gap, in eV", "methods_and_checks": ["The guest comes from its element at 0 K, and any atom that it replaces returns to its own, so no compound limits their chemical potentials. The Fermi level is in the middle of HSE06's gap, and each method has its own lowest charge there. The elements have r²SCAN's structures and magnetic orders in each method, but for weak moments and moves worth under 0.05 eV, and any change that r²SCAN found in a larger supercell is added in each. Unless it's noted otherwise, the r²SCAN and rev-vdW-DF2 values are VASP's, shifted by our DFT code's difference from it on single points in r²SCAN. The HSE06 value comes from the same code and supercells as its levels, with no dispersion forces. The rev-vdW-DF2 value comes from single points in VASP on r²SCAN's structures and spins, at each charge within 0.5 eV of the lowest in r²SCAN. HSE06's and rev-vdW-DF2's formation energies haven't been checked against measurements."], "members": [{"member": "PbSe (Fm-3m)", "note": "HSE06's value rests on elemental Pt, and a hybrid is poorly suited to a metal with partly filled d bands.", "r²SCAN+rVV10": 2.35, "HSE06": 1.73, "rev-vdW-DF2": 2.15}, {"member": "PbS (Fm-3m)", "note": "HSE06's value rests on elemental Pt, and a hybrid is poorly suited to a metal with partly filled d bands.", "r²SCAN+rVV10": 2.05, "HSE06": 1.52, "rev-vdW-DF2": 1.93}, {"member": "PbTiO3 (P4mm)", "note": "HSE06's value rests on elemental Pt, and a hybrid is poorly suited to a metal with partly filled d bands.", "r²SCAN": 2.87, "HSE06": 2.26, "rev-vdW-DF2": 2.94}, {"member": "Pb2ZrTiO6 (R3m)", "note": "HSE06's value rests on elemental Pt, and a hybrid is poorly suited to a metal with partly filled d bands.", "r²SCAN": 2.72, "HSE06": 2.15, "rev-vdW-DF2": 2.82}, {"member": "PbZrO3 (Pbam)", "note": "The host is probably unstable at 0 K.", "r²SCAN": 2.7, "rev-vdW-DF2": 2.88}], "agreement": {"margin": 0.1, "all methods": {"on_each_member's_sign": {"agree": 5, "disagree": 0}, "on_each_pair's_order": {"agree": 6, "disagree": 0, "too_close_to_tell": 2}}, "HSE06 against rev-vdW-DF2": {"on_each_member's_sign": {"agree": 4, "disagree": 0}, "on_each_pair's_order": {"agree": 6, "disagree": 0}, "mean_difference": -0.545, "mean_absolute_difference_as_percent_of_the_mean_size": 22.2, "mean_absolute_difference_in_changes_between_members_as_percent_of_their_mean_size": 28.6}, "r²SCAN against rev-vdW-DF2": {"on_each_member's_sign": {"agree": 3, "disagree": 0}, "on_each_pair's_order": {"agree": 1, "disagree": 0, "too_close_to_tell": 2}, "mean_difference": -0.117, "mean_absolute_difference_as_percent_of_the_mean_size": 4.1, "mean_absolute_difference_in_changes_between_members_as_percent_of_their_mean_size": null}, "r²SCAN+rVV10 against rev-vdW-DF2": {"on_each_member's_sign": {"agree": 2, "disagree": 0}, "on_each_pair's_order": {"agree": 1, "disagree": 0}, "mean_difference": 0.16, "mean_absolute_difference_as_percent_of_the_mean_size": 7.8, "mean_absolute_difference_in_changes_between_members_as_percent_of_their_mean_size": 36.4}}}]}